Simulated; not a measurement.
{"formula": "Rb2Na2TeSe", "space_group": "P4mm", "property": "relaxed structure and formation energy", "method": {"name": "r²SCAN+rVV10", "program": "dft"}, "notes": ["A learned potential took the relaxation's first steps, and DFT finished it. No distortion of lower symmetry was looked for, except any that an order of spins or orbitals brings, so the crystal may be unstable against one.", "The values with spin–orbit coupling rest on a further run, with no atom moved. All the others leave it out.", "The hull is built from a list of measured and predicted phases of these elements, in the same method. Most of those were relaxed by a learned potential and then loosely by DFT, which in a few left the potential's cell as it was.", "A label such as Rb1 counts that element's sites, in the structure's order.", "The formation energy is relative to bcc Rb, bcc Na, trigonal Te and trigonal Se.", "Our list of phases has no other structure of this formula, so none was compared.", "The gap in r²SCAN+rVV10 is typically 20 to 30% too narrow, by our tests.", "With spin–orbit coupling a gap in r²SCAN+rVV10 is usually too narrow, so it needn't be nearer the real one than the gap without."], "values": {"formation_energy_eV_per_atom": -1.247, "energy_above_hull_meV_per_atom": 11, "cohesive_energy_eV_per_atom": 2.77, "band_gap_eV": 2.44, "gap_is_direct": false, "least_direct_gap_eV": 2.48, "density_g_per_cm3": 3.5, "volume_Å3_per_atom": 33.45, "magnetic_order": "none", "formation_energy_with_spin_orbit_eV_per_atom": -1.244, "band_gap_with_spin_orbit_eV": 2.23, "least_direct_gap_with_spin_orbit_eV": 2.27, "dimensions_of_bonding": 3, "is_polar": true, "nearest_neighbours_Å": {"Na–Se": 2.96, "Na–Te": 3.09, "Rb–Se": 3.5, "Rb–Te": 3.62}, "neighbours": {"Rb1": "1 Te at 3.62 Å, 4 Na at 3.63 Å and 4 Se at 3.68 Å [1 more Te at 4.45 Å]", "Rb2": "1 Se at 3.50 Å and 4 Te at 3.71 Å [RbSeTe₄ square pyramid]", "Na": "2 Se at 2.96 Å and 2 Te at 3.09 Å [NaSe₂Te₂ tetrahedron, angles 108 to 115°]", "Te": "4 Na at 3.09 Å and 5 Rb (1 at 3.62 and 4 at 3.71 Å)", "Se": "4 Na at 2.96 Å and 5 Rb (1 at 3.50 and 4 at 3.68 Å)"}, "shortest_distances_of_other_pairs_Å": {"Na–Na": 3.53}, "lowest_mixture_of_other_formulas": [{"formula": "RbNaSe", "space_group": "P4/nmm", "share_of_atoms": 0.5, "formation_energy_eV_per_atom": -1.309, "structure_is_by_analogy": true}, {"formula": "RbNaTe", "space_group": "Pnma", "share_of_atoms": 0.5, "formation_energy_eV_per_atom": -1.207, "structure_is_by_analogy": true}], "energy_above_that_mixture_meV_per_atom": 11}, "structure": {"cell": {"a": 4.987, "c": 8.071}, "sites": [["Rb", "1a", 0, 0, 0], ["Rb", "1b", 0.5, 0.5, 0.3035], ["Na", "2c", 0.5, 0, 0.6736], ["Te", "1a", 0, 0, 0.4481], ["Se", "1b", 0.5, 0.5, 0.8704]], "relaxed_in": "r²SCAN+rVV10", "before_relaxation": {"source": "a calculated one from the Open Quantum Materials Database", "space_group": "P4mm", "cell": {"a": 4.976, "c": 8.13}, "sites": [["Rb", "1a", 0, 0, 0], ["Rb", "1b", 0.5, 0.5, 0.3027], ["Na", "2c", 0.5, 0, 0.6719], ["Te", "1a", 0, 0, 0.4432], ["Se", "1b", 0.5, 0.5, 0.8704]]}}, "notes_on_the_results": {"notes": ["Through its 2 Te and 2 Se, Na shares edges with 4 Na, and corners with 4 Na (Na–Te/Se–Na 108 to 115°). That count leaves out Rb.", "No moments survive from a start with parallel spins.", "The band gap is indirect, from Z to Γ. The least direct gap lies at Γ."], "on_the_method": {"known_error": "On compounds with a large volume per atom in our tests, it missed measured formation enthalpies by 0.06 eV per atom and volumes by 1.7% on average. Its competing phases and elements may have used any of our builds. Put on one zero, their energies agreed within 0.13 meV per atom in nine of ten, but about one magnetic run in fifty ended in another state."}}, "run_times": {"relaxation_and_ground_state": ["The learned potential PET-MAD, first guess at the structure, which DFT may not use (6 atoms): 12 s on 4 vCPUs (AMD EPYC).", "r²SCAN+rVV10 single point, 3 runs (6 atoms): from 5 s (36 k-points) to 18 s (192 k-points) on 4 vCPUs (Intel Xeon), summing to 34 s.", "r²SCAN+rVV10 relaxation (6 atoms, 75 k-points, 4 steps): 10 s on 4 vCPUs (Intel Xeon).", "r²SCAN+rVV10 single point with band energies, 2 runs (6 atoms, 75 k-points): 10 s (bands at 11 k-points) and 30 s (bands at 59 k-points) on 4 vCPUs (Intel Xeon).", "r²SCAN+rVV10+SOC single point with band energies (6 atoms, 36 k-points, bands at 10 k-points): 13 s on 4 vCPUs (Intel Xeon).", "r²SCAN+rVV10+SOC single point with band energies (6 atoms, 36 k-points, with a search for the band edges over many further k-points): 8 s on 16 vCPUs (AMD EPYC).", "Together these used 9.4 vCPU-minutes."]}}